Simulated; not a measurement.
{"formula": "Li2TaNbO6", "space_group": "R3", "property": "orbital make-up of the electronic states", "method": {"name": "r²SCAN, with Löwdin's projections of the states", "program": "our DFT code", "known_error": "In our tests on 61 crystals, our DFT code and VASP agreed within 0.05 eV on a centre and 1 point on a share nine times in ten, but another choice of orbitals often changes a share by 10 to 60% of itself, and typically moves a centre by 0.1 eV, or by 0.3 for an early metal's d and 0.7 for a metal's p."}, "notes": ["Our DFT code projects the states on free atoms' orbitals, made orthogonal by Löwdin's method, and our own script averages over energy, so counts and shares are approximate.", "A shell's centre is the mean energy of the middle 80% of its filled states, over all its element's atoms, and its marks are the means around their 10% and 90% points. Its count includes its share of the bonds, so a formally empty shell has one too.", "What a shell has below the lowest energy that is counted, as in the 2s bands of N, O and F, is left out, so its count can be short.", "Energies are from the valence-band top, and states are counted down to −12 eV. A shell may have gaps between its marks, so its centre is a mean and needn't be a level. Weight in a distant band can pull a mark far out, and the centre too.", "The shares of the highest filled and the lowest empty state are means over any states that are degenerate with them. Those within 0.3 eV can differ, since a flatter band nearby can outweigh that state.", "The rest of the states lies in shells that aren't named, such as most elements' outer s, or in no orbital, as between the atoms. Most metals' empty p shells aren't projected on, so their neighbours' counts and shares take in part of that weight.", "These states are calculated without spin–orbit coupling, which would split Ta 5d.", "The remaining notes are on the crystal's structure and ground state.", "In a wide-gap oxide of Ti, V, Nb, Ta, Mo or W, the gap in r²SCAN is typically 0 to 15% below the measured edge of absorption, by our tests."], "structure": {"cell": {"a": 5.136, "c": 13.84}, "sites": [["Li", "3a", 0, 0, 0], ["Li", "3a", 0, 0, 0.4965], ["Ta", "3a", 0, 0, 0.7152], ["Nb", "3a", 0, 0, 0.2159], ["O", "9b", 0.0456, 0.3437, 0.7814], ["O", "9b", 0.0466, 0.7029, 0.2817]], "relaxed_in": "r²SCAN", "starting_structure": "an ordered model of a disordered alloy, made by putting other elements into a structure from the Materials Project or the Crystallography Open Database and relaxing it with the learned potential PET-OMat"}, "values": {"filled_shells": {"Ta 5d": {"electrons_per_atom": 2.3, "centre_eV": -3.33, "lower_mark_eV": -4.6, "upper_mark_eV": -1.3}, "Nb 4d": {"electrons_per_atom": 2.5, "centre_eV": -3.4, "lower_mark_eV": -4.7, "upper_mark_eV": -1.3}, "O 2p": {"electrons_per_atom": 5.0, "centre_eV": -1.92, "lower_mark_eV": -4.2, "upper_mark_eV": -0.3}}, "shares_within_0.3_eV_of_the_valence_band_top_percent": {"O 2p": 97, "Nb 4d": 1, "Ta 5d": 1, "the rest": 2}, "shares_within_0.3_eV_of_the_conduction_band_bottom_percent": {"Nb 4d": 57, "Ta 5d": 25, "O 2p": 14, "the rest": 4}, "shares_of_the_highest_filled_state_percent": {"O 2p": 98, "the rest": 1}, "shares_of_the_lowest_empty_state_percent": {"Nb 4d": 57, "Ta 5d": 30, "O 2p": 11, "the rest": 2}}, "ground_state": {"method": "r²SCAN", "program": "our DFT code", "energy_above_hull_meV_per_atom": 2, "magnetic_order": "none"}, "run_times": {"this_property": ["Our DFT code, r²SCAN single point with density of states (10 atoms, 6×6×6 k-mesh, 13×13×13 k-mesh for the density of states): 13 s on 16 vCPUs (AMD EPYC)."]}}